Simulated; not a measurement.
{"formula": "PdAg8Au3", "space_group": "P2/m", "property": "Mössbauer parameters", "of": {"nucleus": "197Au"}, "method": {"name": "r²SCAN", "program": "dft", "known_error": "Those of linear gold(I) were 11 to 38% too small, and those of square-planar gold(III) up to 1.9 mm/s off, most of all where the measured one is near zero."}, "notes": ["Spin–orbit coupling is left out, which can move the gradients at and beside Au. In our tests it moved some heavy elements' by next to nothing, and Bi's in Bi₂Se₃ by over half."], "values": {"sites": {"Au1": {"isomer_shift_mm_per_s": null, "quadrupole_splitting_mm_per_s": 0.86, "Vzz_1e21_V_per_m2": 7.95, "asymmetry": 0.3, "Vzz_axis": "at 43° to its shortest bond (to Ag)"}, "Au2": {"isomer_shift_mm_per_s": null, "quadrupole_splitting_mm_per_s": -0.75, "Vzz_1e21_V_per_m2": -6.59, "asymmetry": 0.64, "Vzz_axis": "towards a neighbouring Au"}}}, "structure": {"cell": {"a": 5.021, "b": 5.771, "c": 7.075, "beta": 90.63}, "sites": [["Pd", "1a", 0, 0, 0], ["Ag", "2j", 0.5, 0.2473, 0], ["Ag", "2m", 0.3315, 0, 0.332], ["Ag", "4o", 0.1657, 0.2474, 0.6692], ["Au", "1b", 0, 0.5, 0], ["Au", "2n", 0.3332, 0.5, 0.3352]], "relaxed_in": "r²SCAN", "starting_structure": "a calculated one from the Alexandria database"}, "ground_state": {"method": "r²SCAN", "program": "dft", "energy_above_hull_meV_per_atom": 7, "magnetic_order": "none"}, "notes_on_the_results": {"notes": ["The parameters are for atoms at rest. Velocities are for the γ ray of 77.3 keV. The splitting has the sign of eQVzz, for the ground level's tabulated quadrupole moment Q of +547 mb (Stone, IAEA, INDC(NDS)-0833, 2021). A site's number counts its element's sites in the structure's order.", "At Au1 the isomer shift comes out as +0.94 mm/s.", "At Au2 the isomer shift comes out as +1.03 mm/s.", "By Löwdin's projections in the DFT code, Au1's d orbitals hold 9.78 electrons, and dxy + dx²−y² − (dxz + dyz)/2 − dz² is −0.01, with z along the axis of Vzz; Au2's d orbitals hold 9.80 electrons, and dxy + dx²−y² − (dxz + dyz)/2 − dz² is +0.02, with z along the axis of Vzz. These counts move charge from anions to cations, so they compare only between sites with like neighbours, and to about 0.03 electron. A positive imbalance makes Vzz more positive, but uneven p orbitals, which aren't counted, often outweigh it.", "The isomer shift is against a source in Pt, from the density at the nucleus by a straight line that is fitted to the measured shifts of 12 sites. It misses those by nearly a fifth of their range, so the shift isn't given as a value."]}, "run_times": {"this_property": ["r²SCAN single point with electric field gradients (12 atoms, 936 k-points): 64 s on 16 vCPUs (Intel Xeon).", "r²SCAN single point with electric field gradients on a coarser k-mesh as a check (12 atoms, 420 k-points): 41 s on 4 vCPUs (Intel Xeon).", "r²SCAN single point (12 atoms, 420 k-points): 27 s on 16 vCPUs (AMD EPYC).", "Together these used 27 vCPU-minutes."]}}